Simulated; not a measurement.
{"formula": "Li2CuBr4", "space_group": "C2/m", "property": "altermagnetism and spin splitting", "method": {"name": "r²SCAN+U (U = 3 eV on Cu)", "program": "dft", "known_error": "Its classing of a given order agreed with a second analysis for all 137 antiferromagnets in our tests, so it is as sure as the calculated order and structure."}, "notes": ["The remaining notes are on the crystal's structure and ground state.", "In our tests on five chlorides and bromides, the gap in r²SCAN with a U was up to 1.5 eV too narrow.", "r²SCAN+U can choose the wrong magnetic order, or give one to a crystal that really has none."], "values": {"is_altermagnet": false, "largest_spin_moment_within_a_sphere_μB": 0.49}, "structure": {"cell": {"a": 7.833, "b": 10.559, "c": 3.923, "beta": 93.71}, "sites": [["Li", "4e", 0.25, 0.25, 0], ["Cu", "2c", 0, 0, 0.5], ["Br", "4h", 0, 0.235, 0.5], ["Br", "4i", 0.2402, 0, 0.9328]], "relaxed_in": "r²SCAN+U (U = 3 eV on Cu)", "starting_structure": "a calculated one, made by putting other elements into a structure from the Materials Project or the Crystallography Open Database and relaxing it with the learned potential PET-OMat"}, "ground_state": {"method": "r²SCAN+U", "program": "dft", "energy_above_hull_meV_per_atom": 21, "magnetic_order": "antiferromagnetic"}, "notes_on_the_results": {"notes": ["In the calculated order, spins are opposed in all of the Cu–Cu pairs at 3.92 Å. The real crystal's pattern can be another.", "It isn't an altermagnet, since a translation takes one spin's atoms to the other's, which makes the two spins' bands the same at every k-point. None of the orders that were searched is one."]}}